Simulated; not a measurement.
{"formula": "BaAl2O4", "space_group": "P6_3", "property": "surface energy and band edges", "of": {"face": "(1 0 -1 0)", "terminations": ["Ba4O4, with O at 1.01 Å beneath it as cut", "O, with 2 Al at 0.39 Å beneath it as cut"]}, "method": {"name": "r²SCAN on a slab, with HSE06 for the band edges that are marked so", "program": "dft", "known_error": "In our tests on ten faces, ionisation energies were on average 0.4 eV off in HSE06 and 0.8 in r²SCAN, and up to 1.1 and 1.7 too low (MgO), and seven faces' affinities 0.3 and 0.4 eV off on average, and up to 0.9 and 1.2; the surface energy is untested."}, "notes": ["The band edges are the crystal's own, and leave out the face's states in the gap, which either side may hold.", "The cut breaks 14.1 Ba–O (2.71 to 3.01 Å) and 4.4 Al–O (1.75 to 1.76 Å) bonds per nm², for the two new faces together.", "The slab's two sides differ, so its energy and stress are their means, and any pair of numbers is in the order of the terminations.", "The slab is bare and stoichiometric. A learned potential (PET-OMat) chose its cut and starting positions, from which r²SCAN relaxed it, with its middle held. A reconstruction may have been missed.", "The remaining notes are on the crystal's structure and ground state.", "The gap in r²SCAN is typically 20 to 30% too narrow, by our tests."], "caution": "Some of these results are doubtful; see the notes after them.", "values": {"mean_surface_energy_J_per_m2": 1.32, "ionisation_energy_eV": [5.08, 6.92], "electron_affinity_eV": [0.33, 2.16], "ionisation_energy_hse06_eV": [5.83, 7.69], "electron_affinity_hse06_eV": [0.03, 1.89], "filled_surface_states_above_valence_top_eV": 0.75, "mean_tensile_surface_stress_averaged_over_directions_N_per_m": 0.2, "outer_atoms_move_out_from_slab_middle_A": [{"Ba": {"least": -0.43, "greatest": -0.05}, "O": {"least": -0.17, "greatest": -0.04}}, {"O": -0.32}]}, "structure": {"cell": {"a": 10.458, "c": 8.789}, "sites": [["Ba", "2a", 0, 0, 0], ["Ba", "6c", 0.0077, 0.5009, 0.0121], ["Al", "2b", "1/3", "2/3", 0.2018], ["Al", "2b", "1/3", "2/3", 0.8009], ["Al", "6c", 0.1539, 0.3281, 0.7048], ["Al", "6c", 0.1552, 0.3311, 0.3181], ["O", "2b", "1/3", "2/3", 1.0013], ["O", "6c", -0.0031, 0.8197, 0.7342], ["O", "6c", -0.0004, 0.3136, 0.8006], ["O", "6c", 0.1112, 0.3212, 0.5114], ["O", "6c", 0.1818, 0.6846, 0.7439], ["O", "6c", 0.1792, 0.5009, 0.2565]], "relaxed_in": "r²SCAN", "starting_structure": "a measured one from the Crystallography Open Database", "slab": {"atoms": 168, "thickness_A": 27.2, "surface_cell": {"a": 8.79, "b": 10.46, "gamma": 90.0}}}, "ground_state": {"method": "r²SCAN", "program": "dft", "energy_above_hull_meV_per_atom": 0, "magnetic_order": "none"}, "notes_on_the_results": {"notes": ["Another cut of this face, which the learned potential puts about as low or lower, wasn't calculated to the end or failed a check."]}, "run_times": {"this_property": ["The learned potential PET-OMat, first guess at the structure, which DFT may not use (56 atoms): 11 s on 4 vCPUs (Intel Xeon).", "The learned potential PET-OMat, screening and relaxations of candidate slabs, 4 runs: from 4.0 min (at most 128 atoms, 1 face) to 12 min (at most 200 atoms, 5 faces) on 16 vCPUs (AMD EPYC), summing to 28 min.", "r²SCAN single point, 18 runs: from 19 s (112 atoms, 4 k-points, cell with vacuum) to 16 min (168 atoms, 24 k-points, cell with vacuum) on 16 vCPUs (Intel Xeon), summing to 48 min.", "r²SCAN single point, 6 runs: from 25 s (56 atoms, 12 k-points) to 2.0 min (112 atoms, 4 k-points, cell with vacuum) on 4 vCPUs, summing to 6.0 min.", "r²SCAN relaxation in a fixed cell, 3 runs (112 atoms, 4 k-points, cell with vacuum): from 5 s (5 steps) to 6 s (7 steps) on one H100 GPU, summing to 16 s.", "r²SCAN relaxation in a fixed cell, 7 runs (4 k-points, cell with vacuum): from 63 s (168 atoms, 5 steps) to 4.0 min (168 atoms, 9 steps) on 16 vCPUs, summing to 18 min.", "r²SCAN single point with band energies, 5 runs (168 atoms, cell with vacuum): from 2.8 min (4 k-points, bands at 6 k-points) to 7.8 min (4 k-points, bands at 14 k-points) on 16 vCPUs, summing to 26 min.", "r²SCAN single point with band energies (56 atoms, 12 k-points, bands at 1 k-point): 37 s on 4 vCPUs (Intel Xeon).", "HSE06 single point with band energies (56 atoms, 12 k-points, bands at 1 k-point): 42 s on 32 vCPUs (AMD EPYC).", "HSE06 single point, 4 runs (112 atoms, cell with vacuum): from 70 s to 6.3 min (both of those: 4 k-points) on 16 vCPUs, summing to 13 min.", "Together these used 36 vCPU-hours and 16 s of an H100.", "These runs were for 5 cuts of its faces together."]}}